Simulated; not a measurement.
{"formula": "Cs3CuCd2F9", "space_group": "C2/m", "property": "effective masses", "method": {"name": "r²SCAN without spin–orbit coupling or phonons, as the bare bands' conductivity masses, averaged over each edge's carriers at 300 K", "program": "The DFT code and BoltzTraP2 26.3.1"}, "notes": ["A carrier's mass is the harmonic mean over directions.", "The distance to the next band is the least at one k-point, among the states within 0.1 eV of the edge.", "The moments are held in their order, which a real crystal may have lost at 300 K. Another order, even of nearly the same energy, can halve or double a heavy mass.", "Values are capped at 50 mₑ. A heavier mass is only rough, and the interpolation's noise can make it far too light.", "The remaining notes are on the crystal's structure and ground state.", "r²SCAN can choose the wrong magnetic order, or give one to a crystal that really has none."], "caution": "Some of these results are doubtful; see the notes after them.", "values": {"electron_mass_mₑ": 8.8, "electron_masses_by_direction_mₑ": {"along b": 4.2, "at 18° from [101]": 11, "along [10−1]": "over 50"}, "electron_density_of_states_mass_mₑ": 7.5, "effective_density_of_conduction_states_at_300_K_per_cm3": 5.2e+20, "distance_to_the_next_conduction_band_of_its_spin_eV": 1.89, "hole_mass_mₑ": 3.6, "hole_masses_by_direction_mₑ": {"along b": 1.7, "at 19° from [10−1]": 4.2, "along [101]": "over 50"}, "hole_density_of_states_mass_mₑ": 4.9, "effective_density_of_valence_states_at_300_K_per_cm3": 2.7e+20, "distance_to_the_next_valence_band_of_its_spin_eV": 0.62}, "structure": {"cell": {"a": 10.644, "b": 6.24, "c": 7.599, "beta": 91.22}, "sites": [["Cs", "2a", 0, 0, 0], ["Cs", "4i", 0.3357, 0, 0.3336], ["Cu", "2c", 0, 0, 0.5], ["Cd", "4i", 0.3308, 0, 0.8228], ["F", "2b", 0, 0.5, 0], ["F", "4e", 0.25, 0.25, 0], ["F", "4i", 0.1465, 0, 0.6499], ["F", "8j", 0.0847, 0.2432, 0.3409]], "relaxed_in": "r²SCAN", "starting_structure": "a calculated one from the Alexandria database"}, "ground_state": {"method": "r²SCAN", "program": "dft", "energy_above_hull_meV_per_atom": 20, "magnetic_order": "antiferromagnetic"}, "notes_on_the_results": {"notes": ["Electrons: 4.20 mₑ along b, 11.0 at 18° from [101] and 99 along [10−1], with a harmonic mean of 8.84. Their density-of-states mass, with all bands and valleys, is 7.54 mₑ. At the edge's own wavevector, the next band of its spin lies 2.76 eV higher. Among the states within 0.1 eV of the edge, that vertical distance falls to about 1.89 eV.", "Holes: 1.67 mₑ along b, 4.16 at 19° from [10−1] and 43000 along [101], with a harmonic mean of 3.57. Their density-of-states mass, with all bands and valleys, is 4.88 mₑ. At the edge's own wavevector, the next band of its spin lies 0.62 eV lower. Among the states within 0.1 eV of the edge, that vertical distance is no smaller.", "The gap of these bands, 1.01 eV, is well under HSE06's, 4.06, but HSE06 can overstate the gaps of such compounds, so either may be the nearer.", "The magnetic cell is twice as large as the crystal's primitive cell. That folds the bands, so the next band can be the same one, brought from another wavevector.", "The remaining notes are on the crystal's structure and ground state.", "The crystal's relaxation began in space group P-3m1 with 15 atoms in the primitive cell, and didn't keep that symmetry.", "Without a U, the gap in r²SCAN of a compound with moments on an open d shell can be several times too narrow."], "on_the_method": {"known_error": "We have no test on magnets or on bands as narrow as its electrons' and holes', whose masses depend strongly on the functional, and whose real carriers often hop as small polarons."}}, "run_times": {"this_property": ["r²SCAN single point with band energies, 6 runs (30 atoms, 72 k-points, spin-polarised): from 37 s (bands at 1 k-point) to 3.2 min (bands at 320 k-points) on 16 vCPUs (Intel Xeon), summing to 12 min.", "BoltzTraP2, band interpolation and Boltzmann transport (30 atoms, 4 bands, 303 irreducible k-points): 2 s on 4 vCPUs (AMD EPYC).", "Together these used 3.2 vCPU-hours."]}}